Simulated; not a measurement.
{"formula": "Ca3Mg2Cu2P4", "space_group": "P-3m1", "property": "refractive index and optical absorption", "method": {"name": "r²SCAN by independent particles, moved to HSE06's gap, without excitons, local fields, phonons or spin–orbit coupling", "program": "dft", "known_error": "In our tests on 54 crystals with direct gaps over 1.2 eV, it missed the refractive index measured below the gap by 3% on average, while Abbe numbers were about a quarter too high, and absorption near the edge was often only half the measured."}, "notes": ["The onsets share the error of HSE06's gap. In our tests on 80 compounds of Cu or Ag, HSE06 missed the measured gap by 0.35 eV on average, and was usually too narrow."], "caution": "Some of these results are doubtful; see the notes after them.", "structure": {"cell": {"a": 4.104, "c": 14.827}, "sites": [["Ca", "1a", 0, 0, 0], ["Ca", "2c", 0, 0, 0.2617], ["Mg", "2d", "1/3", "2/3", 0.4369], ["Cu", "2d", "1/3", "2/3", 0.8685], ["P", "2d", "1/3", "2/3", 0.1309], ["P", "2d", "1/3", "2/3", 0.6175]], "relaxed_in": "r²SCAN", "starting_structure": "a calculated one, made by putting other elements into a structure from the Materials Project or the Crystallography Open Database and relaxing it with the learned potential PET-OMat"}, "values": {"refractive_index_at_long_wavelengths": 2.97, "electronic_permittivity": 8.8, "refractive_index_at_589_nm": 3.56, "refractive_index_at_589_nm_by_polarisation": {"across c": 3.68, "along c": 3.3}, "birefringence_at_long_wavelengths": 0.147, "birefringence_at_589_nm": 0.374, "abbe_number": null, "onset_of_direct_absorption_at_1_per_μm_eV": 2.03, "onset_above_band_gap_eV": 1.07, "onset_of_direct_absorption_at_10_per_μm_eV": 2.6, "direct_absorption_at_589_nm_per_μm": 1.8, "efficiency_of_an_ideal_solar_cell_0.5_μm_thick_by_direct_absorption_percent": 8.0}, "ground_state": {"method": "r²SCAN", "program": "dft", "energy_above_hull_meV_per_atom": 16, "magnetic_order": "none"}, "notes_on_the_results": {"notes": ["Every transition is moved up by 0.42 eV, which makes the least direct gap 1.99 eV, as in HSE06. The band gap in HSE06 is 0.96 eV, and without phonons nothing is absorbed between the two.", "The transition across r²SCAN's least direct gap, at Γ, is weak: its Kane energy 2|p|²/m is 0.83 eV, as a mean over polarisations (1.2 across c and 0.00 along c). That is summed over the 2 transitions within about 0.03 eV of the lowest. The first transition at that point whose mean Kane energy is 1 eV or more lies 0.12 eV higher.", "Some polarisation reaches 1 per μm at 2.02 eV, and at 2.53 eV all of them do, a spread of 0.51 eV. By axis, it is first reached at 2.02 eV across c and 2.53 eV along c.", "Up to 9 eV, the mean ε₂, smoothed, has peaks of 14 at 3.0 eV and 10 at 5.7 eV.", "Light of 589 nm lies above the direct gap, so the index there is the real part of a complex one, which we haven't tested and which can change fast with the wavelength. The mean index rises by 0.7570 from 656 to 486 nm, for an Abbe number of 3.4, which doesn't count, since the crystal absorbs at or near those wavelengths.", "Sunlight (AM1.5G) offers 50.3 mA/cm² above the band gap of 0.96 eV, of which a film 500 nm thick on a mirror, with no reflection at its front, absorbs 13.5 by direct transitions. With only the radiative loss of a perfect absorber with that gap, a film's efficiency would be 8.0%. With so indirect a gap a real film also absorbs with a phonon's help, as silicon does, and could be far more efficient.", "The remaining notes are on the crystal's structure and ground state.", "At its size, the gap in r²SCAN is typically 20 to 40% too narrow, by our tests, and can be under half the real one."]}, "run_times": {"this_property": ["HSE06 single point with band energies (11 atoms, 98 k-points, bands at 4 k-points): 40 s on 16 vCPUs (AMD EPYC).", "r²SCAN single point with independent-particle optics, 2 runs (11 atoms, 225 k-points): 21 s (1 k-point for the optics, 33 empty bands) and 3.7 min (58 empty bands) on 4 vCPUs (AMD EPYC).", "Together these used 27 vCPU-minutes."]}}